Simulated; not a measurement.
{"formula": "SrPdRhO6", "space_group": "P312", "property": "relaxed structure and formation energy", "method": {"name": "r²SCAN", "program": "dft", "known_error": "On oxides and halides in our tests, it missed measured formation enthalpies by 0.07 eV per atom and volumes by 1% on average. Its competing phases and elements may have used any of our builds. Put on one zero, their energies agreed within 0.13 meV per atom in nine of ten, but about one magnetic run in fifty ended in another state."}, "notes": ["A learned potential took the relaxation's first steps, and DFT finished it. No distortion of lower symmetry was looked for, except any that an order of spins or orbitals brings, so the crystal may be unstable against one.", "The hull is built from a list of measured and predicted phases of these elements, in the same method. Most of those were relaxed by a learned potential and then loosely by DFT, which in a few left the potential's cell as it was.", "In our tests the cohesive energies of 22 transition metals missed by 0.4 eV per atom on average, and a compound carries its elements' errors in proportion.", "The formation energy is relative to fcc Sr (ferromagnetic in r²SCAN, unlike the real metal; the moments lower that metal by about 8 meV per Sr atom), fcc Pd (ferromagnetic in r²SCAN, unlike the real metal; the moments lower that metal by about 10 meV per Pd atom), fcc Rh and O₂ molecules.", "Our list of phases has no other structure of this formula, so none was compared.", "Its gap is called direct or indirect in the zone of the magnetic cell, which is twice as large as the crystal's primitive cell and folds its bands.", "The calculation leaves out spin–orbit coupling, which is strong on Rh, and can change or remove the moments, and with them the order and any gap.", "r²SCAN can choose the wrong magnetic order, or give one to a crystal that really has none."], "caution": "Some of these results are doubtful; see the notes after them.", "values": {"formation_energy_eV_per_atom": -1.157, "energy_above_hull_meV_per_atom": 72, "cohesive_energy_eV_per_atom": 4.31, "band_gap_eV": 0.33, "gap_is_direct": false, "least_direct_gap_eV": 0.46, "density_g_per_cm3": 5.25, "volume_Å3_per_atom": 13.82, "magnetic_order": "antiferromagnetic", "kind_of_order_is_decided_in_this_method": true, "net_moment_μB_per_formula_unit": 0.0, "dimensions_of_bonding": 3, "is_polar": false, "nearest_neighbours_Å": {"Rh–O": 1.93, "Pd–O": 1.98, "Sr–O": 2.51}, "neighbours": {"Sr": "6 O at 2.51 Å [SrO₆ octahedron, angles 83 to 98°]", "Pd": "6 O at 1.98 Å [PdO₆ octahedron, angles 79 to 95°]", "Rh": "6 O at 1.93 Å [RhO₆ octahedron, angles 82 to 95°]", "O": "1 Rh at 1.93 Å, 1 Pd at 1.98 Å (Rh–O–Pd 100°) and 1 Sr at 2.51 Å"}, "shortest_distances_of_other_pairs_Å": {"Pd–Rh": 2.99}, "lowest_mixture_of_other_formulas": [{"formula": "Sr2Pd3O8", "space_group": "C2/m", "share_of_atoms": 0.481, "formation_energy_eV_per_atom": -1.389, "structure_is_from": "Alexandria"}, {"formula": "Sr2Rh3O8", "space_group": "C2/m", "share_of_atoms": 0.241, "formation_energy_eV_per_atom": -1.652, "structure_is_from": "Alexandria"}, {"formula": "RhO2", "space_group": "P4_2/mnm", "share_of_atoms": 0.167, "formation_energy_eV_per_atom": -0.956, "structure_is_from": "the Materials Project"}, {"formula": "O2", "space_group": "C2/m", "share_of_atoms": 0.111, "formation_energy_eV_per_atom": -0.028, "structure_is_from": "the Materials Project"}], "energy_above_that_mixture_meV_per_atom": 72}, "structure": {"cell": {"a": 5.173, "c": 5.366}, "sites": [["Sr", "1a", 0, 0, 0], ["Pd", "1d", "1/3", "2/3", 0.5], ["Rh", "1f", "2/3", "1/3", 0.5], ["O", "6l", 0.3755, 0.0073, 0.6998]], "relaxed_in": "r²SCAN", "before_relaxation": {"source": "a calculated one from the Alexandria database", "space_group": "P312", "cell": {"a": 5.268, "c": 5.384}, "sites": [["Sr", "1a", 0, 0, 0], ["Pd", "1d", "1/3", "2/3", 0.5], ["Rh", "1f", "2/3", "1/3", 0.5], ["O", "6l", 0.3763, 0.0066, 0.7025]]}}, "notes_on_the_results": {"notes": ["Through its 6 O, Sr shares corners with 6 Pd and 6 Rh. Through its 6 O, Pd shares edges with 3 Rh, and corners with 6 Sr. Through its 6 O, Rh shares edges with 3 Pd, and corners with 6 Sr.", "Without a U, the gap in r²SCAN of a compound with moments on an open d shell can be several times too narrow."]}, "run_times": {"relaxation_and_ground_state": ["The learned potential PET-MAD, first guess at the structure, which DFT may not use (9 atoms): 11 s on 4 vCPUs (AMD EPYC).", "r²SCAN single point, 8 runs: from 8 s (9 atoms, 150 k-points, light settings) to 29 s (18 atoms, 75 k-points, spin-polarised, light settings) on 4 vCPUs (Intel Xeon), summing to 2.7 min.", "r²SCAN single point, 8 runs (spin-polarised): from 13 s (36 atoms, 48 k-points, light settings) to 44 s (18 atoms, 500 k-points) on 16 vCPUs, summing to 3.5 min.", "r²SCAN relaxation (9 atoms, 7×7×7 k-mesh, spin-polarised, 5 steps): 28 s on 16 vCPUs (Intel Xeon).", "r²SCAN single point with band energies, 3 runs (18 atoms, 500 k-points, spin-polarised): from 37 s (bands at 22 k-points) to 68 s (bands at 87 k-points) on 16 vCPUs (Intel Xeon), summing to 2.5 min.", "Together these used 1.9 vCPU-hours."]}}